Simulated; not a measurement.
{"formula": "Sr2RhCu3Ge4", "space_group": "P-4m2", "property": "electric field gradients and quadrupole couplings", "method": {"name": "r²SCAN", "program": "dft", "known_error": "In our tests on 74 crystals, 83 quadrupole couplings of various elements lay typically 10% from the measured ones, and within 25% four times in five, though small ones can be far off."}, "notes": ["The gradients are for atoms at rest. Vzz is the tensor's principal value of largest size. A coupling is the size of eQVzz/h, for the isotope's tabulated quadrupole moment Q (Stone, IAEA, INDC(NDS)-0833, 2021). A site's number counts its element's sites in the structure's order."], "caution": "Some of these results are doubtful; see the notes after them.", "structure": {"cell": {"a": 4.264, "c": 10.198}, "sites": [["Sr", "2g", 0, 0.5, 0.2518], ["Rh", "1a", 0, 0, 0], ["Cu", "1b", 0.5, 0.5, 0], ["Cu", "2g", 0, 0.5, 0.6288], ["Ge", "1c", 0.5, 0.5, 0.5], ["Ge", "1d", 0, 0, 0.5], ["Ge", "2g", 0, 0.5, 0.8766]], "relaxed_in": "r²SCAN", "starting_structure": "a calculated one from the Alexandria database"}, "values": {"sites": {"Sr": {"Vzz_1e21_V_per_m2": -0.82, "asymmetry": 0.15, "isotope": "87Sr", "quadrupole_coupling_size_MHz": 6.03, "highest_NQR_line_MHz": 1.0}, "Rh": {"Vzz_1e21_V_per_m2": null}, "Cu1": {"Vzz_1e21_V_per_m2": 2.1, "asymmetry": 0.0, "Vzz_axis": "along c", "isotope": "63Cu", "quadrupole_coupling_size_MHz": 11.2, "highest_NQR_line_MHz": 5.6}, "Cu2": {"Vzz_1e21_V_per_m2": -0.34, "asymmetry": 0.54, "Vzz_axis": "along c (towards a neighbouring Ge)", "isotope": "63Cu", "quadrupole_coupling_size_MHz": 1.82, "highest_NQR_line_MHz": 0.95}, "Ge1": {"Vzz_1e21_V_per_m2": -12.5, "asymmetry": 0.0, "isotope": "73Ge", "quadrupole_coupling_size_MHz": 59.2, "highest_NQR_line_MHz": 9.86}, "Ge2": {"Vzz_1e21_V_per_m2": -12.3, "asymmetry": 0.0, "isotope": "73Ge", "quadrupole_coupling_size_MHz": 58.5, "highest_NQR_line_MHz": 9.74}, "Ge3": {"Vzz_1e21_V_per_m2": -2.62, "asymmetry": 0.15, "isotope": "73Ge", "quadrupole_coupling_size_MHz": 12.4, "highest_NQR_line_MHz": 2.06}}}, "ground_state": {"method": "r²SCAN", "program": "dft", "energy_above_hull_meV_per_atom": 73, "magnetic_order": "none"}, "notes_on_the_results": {"notes": ["In 10²¹ V/m², Vzz comes out as +0.11 (asymmetry 0.00) at Rh. That isn't given as a value, since it changes much with the k-points.", "At Cu2, a coarser mesh of k-points changes the gradient by 24%.", "By Löwdin's projections, Cu1's d orbitals hold 9.69 electrons, and dxy + dx²−y² − (dxz + dyz)/2 − dz² is −0.01, with z along the axis of Vzz; Cu2's d orbitals hold 9.69 electrons, and dxy + dx²−y² − (dxz + dyz)/2 − dz² is −0.02, with z along the axis of Vzz. These counts move charge from anions to cations, so they compare only between sites with like neighbours, and to about 0.03 electron. A positive imbalance makes Vzz more positive, but uneven p orbitals, which aren't counted, often outweigh it.", "At Sr, Ge1, Ge2 and Ge3, a coarser mesh of k-points may change the gradient by up to a quarter, or by 0.04 × 10²¹ V/m² where it is small."]}, "run_times": {"this_property": ["r²SCAN single point with electric field gradients (10 atoms, 2,250 k-points): 37 s on 16 vCPUs (AMD EPYC).", "r²SCAN single point with electric field gradients (10 atoms, 968 k-points): 80 s on 4 vCPUs (Intel Xeon).", "r²SCAN single point (10 atoms, 486 k-points): 85 s on 4 vCPUs (Intel Xeon).", "Together these used 21 vCPU-minutes."]}}